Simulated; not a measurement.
{"formula": "Ti4O5", "space_group": "I4/m", "property": "lattice thermal conductivity", "of": {"temperature_K": 300}, "method": {"name": "the phonons' Boltzmann equation with three-phonon, four-phonon and isotope scattering but none by spins, and wave-like tunnelling between branches, on forces from r²SCAN+U", "program": "The DFT code, phono3py 4.13 and FourPhonon 1.3, with our own scripts for the force constants", "known_error": "Our test against measurement left out runs that failed such a check."}, "notes": ["Wavevectors q are in the reciprocal axes of the conventional cell.", "The remaining notes are on the crystal's structure and ground state.", "r²SCAN+U can choose the wrong magnetic order, or give one to a crystal that really has none.", "A U can give moments to a compound with one d electron that really has none, as it does the metal SrVO₃, and VO₂, whose ions really pair."], "caution": "Some of these results are doubtful; see the notes after them.", "structure": {"cell": {"a": 6.704, "c": 4.228}, "sites": [["Ti", "8h", 0.1054, 0.2852, 0], ["O", "2a", 0, 0, 0], ["O", "8h", 0.187, 0.59, 0]], "relaxed_in": "r²SCAN+U (U = 1.4 eV on Ti)", "starting_structure": "a calculated one from the Materials Project"}, "values": {"conductivity_W_per_m_K": null}, "ground_state": {"method": "r²SCAN+U", "program": "dft", "energy_above_hull_meV_per_atom": 10, "magnetic_order": "antiferromagnetic"}, "notes_on_the_results": {"notes": ["The conductivity isn't settled, since the fitted force constants miss the cubic forces by 30.1%, where the limit is 25%. That is a failure of the fit, which in a magnet or a metal can come of the electrons changing their state as the atoms move.", "The solution itself came to 16.7 W/(m K), as a mean over directions. That and the figures below may be far off, and count as no values. The force constants were fitted to the forces in 132 randomly displaced supercells, with Born charges found by perturbation theory with PBEsol+U, on the crystal as relaxed in that.", "By direction, the solution came to 15.4 W/(m K) in the plane of a and b, and 19.4 along c.", "The forces are those of the antiferromagnetic state that was calculated, at 0 K. Its spins or orbitals then have less symmetry than the crystal, so the fit averages the force constants over their domains, and misses the harmonic forces by 6.7%. Heat that the spins carry is left out, and so is their scattering of phonons. That scattering would lower the lattice's part, above all where the spins are disordered. In our test at 300 K, MnF₂, MnO and MnTe, and NiO and Fe₂O₃ with a U, came out at 0.7 to 1.4 times their measured conductivities, but Cr₂O₃ at 3.4 times.", "The heat capacity is 3.06 MJ/(m³ K). In displacements as large as classical thermal motion's, the cubic forces are 17% of the harmonic ones. The strongest bonds set that figure, which says little of a loosely held atom. Over all the modes, most of which carry little heat, the phonons' widths are on average 1.0% of their frequencies. Four-phonon collisions make 3% of the scattering of those that carry the heat.", "Half of the heat is carried by phonons below 110 cm⁻¹, and nine tenths below 230, in a spectrum that reaches 647. Half is carried by free paths of over 41 nm, in modes that hold 1.6% of the heat capacity. Half is carried by phonons that are faster than 3.9 km/s, and half by those that live longer than 8.5 ps. These medians follow whichever modes still carry the heat, so more scattering can raise them.", "By frequency, in steps of 50 cm⁻¹ from zero, the shares of the heat are 17, 28, 27, 12, 9 and 3%, with 3% above 300. By branch, counted from the lowest at each wavevector, the first 6 carry 34, 26, 20, 2, 2 and 4%, and the other 21 together 11%.", "These are the 8 modes with the largest shares of the heat on this mesh of 1,078 wavevectors, each with its number of equivalent wavevectors, its frequency, speed and lifetime, and their joint share: branch 1 at q = (1/7, 0, 0), ×4, 25 cm⁻¹, 3.5 km/s, 180 ps, 4.1%; branch 2 at q = (1/7, 0, 0), ×4, 32 cm⁻¹, 6.1 km/s, 51 ps, 3.4%; branch 3 at q = (1/7, 0, 1/11), ×8, 78 cm⁻¹, 7.9 km/s, 16 ps, 3.0%; branch 1 at q = (1/7, 0, 1/11), ×8, 42 cm⁻¹, 5.0 km/s, 35 ps, 2.7%; branch 3 at q = (1/7, 1/7, 1/11), ×8, 95 cm⁻¹, 7.6 km/s, 15 ps, 2.4%; branch 1 at q = (1/7, 1/7, 0), ×4, 36 cm⁻¹, 3.6 km/s, 100 ps, 2.0%; branch 3 at q = (1/7, 0, 0), ×4, 57 cm⁻¹, 8.4 km/s, 11 ps, 1.4%; branch 1 at q = (0, 0, 1/11), ×2, 28 cm⁻¹, 3.8 km/s, 100 ps, 1.3%. The modes nearest Γ also stand for the longer waves that the mesh misses, so their shares, and those of the lowest frequencies, depend on the mesh.", "It would be 4% higher without four-phonon scattering, 2% higher with one isotope of each element, and 1% higher by relaxation times. Tunnelling between modes gives 2% of it, or 0.30 W/(m K), which is left out of the shares of the heat above. Tunnelling isn't calculated again for any figure in grains, with one isotope or without four-phonon scattering. Our own correction for the longest sound waves, which phono3py's mesh samples poorly, gives 10% of the conductivity. In grains of 100 nm, whose walls scatter every phonon, it is 10.9 W/(m K), or 65% as much.", "A separate calculation of its harmonic spectrum, by frozen waves, found no imaginary mode at its own wavevectors.", "The remaining notes are on the crystal's structure and ground state.", "The lowest calculated mixture of competing phases rests on the fitted energy of Ti, with which that metal's compounds are usually off by 0.1 eV for each of its atoms, and seldom by over 0.3. Alloys and other metal-rich compounds of Ti are left out in r²SCAN+U, and one of them might lower the mixture.", "In its magnetic order, a distortion strains the crystal by up to 1.7% and shifts atoms by up to 0.03 Å, which is averaged out in the structure that is given."]}, "run_times": {"this_property": ["Drawing of randomly displaced supercells: 2 s on 4 vCPUs (AMD EPYC).", "r²SCAN+U single point, 128 runs (spin-polarised): from 11 s (27 atoms, 24 k-points) to 1.7 min (45 atoms, 50 k-points) on 16 vCPUs, summing to 58 min.", "r²SCAN+U single point, 8 runs (27 atoms, spin-polarised): from 38 s (16 k-points) to 53 s (18 k-points) on 4 vCPUs (AMD EPYC), summing to 5.8 min.", "PBEsol+U single point, 5 runs (9 atoms, spin-polarised): from 8 s (48 k-points, light settings) to 33 s (384 k-points) on 4 vCPUs (AMD EPYC), summing to 73 s.", "PBEsol+U search for the lowest filling of the orbitals, 2 runs (9 atoms, 36 k-points, spin-polarised, light settings): 7 to 19 s each on 4 vCPUs (AMD EPYC).", "PBEsol+U relaxation (9 atoms, 96 k-points, spin-polarised, 12 steps): 37 s on 4 vCPUs (AMD EPYC).", "PBEsol+U single point with band energies (9 atoms, 384 k-points, bands at 186 k-points, spin-polarised): 33 s on 16 vCPUs (Intel Xeon).", "PBEsol+U single point with band energies (9 atoms, 384 k-points, bands at 51 k-points, spin-polarised): 26 s on 4 vCPUs (AMD EPYC).", "PBEsol+U DFPT permittivity and Born charges with their ground state (9 atoms, 160 k-points, 640-point k-mesh for the field's response in a reduced basis, spin-polarised): 2.4 min on 16 vCPUs (AMD EPYC).", "phono3py and FourPhonon, phonon Boltzmann transport with three-phonon scattering and randomly sampled four-phonon processes, after a fit of force constants to given forces (9 atoms, 1,078 three-phonon q-points): 2.5 min on 16 vCPUs (AMD EPYC).", "Together these used 18 vCPU-hours."]}}